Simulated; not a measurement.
{"formula": "ZnGa3Al3", "space_group": "P6_3/m", "property": "optical response and colour of a metal", "method": {"name": "r²SCAN", "program": "dft", "known_error": "In our tests on 21 metals, its reflectance near 633 nm missed the measured one by 4 percentage points in the median, but by 19 to 28 in copper, TiN and AuAl₂, and in an earlier test by 38 in VN."}, "notes": ["The spectrum is that of independent particles, without local fields or spin–orbit coupling. The free electrons' damping isn't calculated, but taken as 0.1 eV. The transitions between bands are smeared by 0.1 eV, and their lifetimes, which would smooth peaks and dips, are left out.", "A reflectance is a flat surface's at normal incidence, and the colour is that of its mirror reflection in daylight. They and ε are means over polarisations. The film is free-standing and has that mean ε, and the sunlight is AM1.5G. The sphere is far smaller than the wavelength, and a value for a range is a mean over photon energy.", "The lowest plasmon is taken as the first energy at which ε₁ rises through zero with an ε₂ under 2, or under 5 if that zero is sharp. The strongest peak of energy loss can lie far higher. Over 8 eV ε₁ often grazes zero, so the plasmon can be many eV wide, and another zero could have counted. Its energy hasn't been tested against measurement."], "values": {"unscreened_plasma_energy_of_free_electrons_eV": 10.49, "least_unscreened_plasma_energy_over_polarisations_eV": 10.42, "polarisation_of_plasmon_and_onset": "none, as they are those of the mean ε", "lowest_plasmon_eV": 14.39, "interband_onset_eV": null, "reflectance_percent": {"450 nm": 96, "550 nm": 96, "633 nm": 96, "650 nm": 96}, "permittivity_at_633_nm": {"ε1": -61, "ε2": 8.8}, "interband_ε2": {"0.5 eV": 384, "0.75 eV": 146, "1 eV": 58, "1.25 eV": 30, "1.5 eV": 17, "2 eV": 6.9, "3 eV": 2.2, "5 eV": 0.72}, "plasmonic_quality_−ε1/ε2_at_633_nm": 6.9, "colour_CIELAB": {"L*": 99, "a*": 0, "b*": 0, "C*": 0}, "sunlight_absorbed_by_an_opaque_piece_percent": 4, "daylight_through_a_10_nm_film_percent": 9, "width_of_hyperbolic_range_eV": 0.0, "absorption_of_a_small_sphere_in_water_um2_per_um3": {"400 to 700 nm": 1.0, "700 to 1350 nm": 0.25}, "mean_interband_ε2_from_800_to_2500_nm": 99}, "structure": {"cell": {"a": 7.456, "c": 4.816}, "sites": [["Zn", "2c", "1/3", "2/3", 0.25], ["Ga", "6h", 0.0485, 0.2454, 0.25], ["Al", "6h", 0.4775, 0.3827, 0.25]], "relaxed_in": "r²SCAN", "starting_structure": "a calculated one from the Alexandria database"}, "ground_state": {"method": "r²SCAN", "program": "dft", "energy_above_hull_meV_per_atom": 137, "magnetic_order": "none"}, "notes_on_the_results": {"notes": ["The free electrons' plasma energy is 10.49 eV (10.4 across c and 10.6 along c). With the transitions between bands, the lowest plasmon lies at 14.39 eV, where the mean ε₁ rises through zero and ε₂, with the free electrons' part, is 0.13.", "The mean ε₂ of the transitions between bands is already over 1 at 0.3 eV, the lowest energy that is looked at, so no onset is given. But it falls under 1 higher up. Counting only energies below 5 eV, it stays there longest from 4.36 eV, and that stretch lasts up to 19 eV, as far as is looked. A clear window, in which it stays under 1 just above the plasmon, is looked for only where the plasmon lies under 5 eV.", "The absorption of a small sphere of it in water has no strong, clear peak between 0.5 and 5 eV, but rises to 17 μm² per μm³ by 5 eV. The sphere's plasmon needs ε₁ near −3.5 and a small ε₂."]}, "run_times": {"this_property": ["r²SCAN single point with independent-particle optics (14 atoms, 324 k-points, 136 bands, k·p interpolation between the k-points): 2.2 min on 4 vCPUs (AMD EPYC)."]}}